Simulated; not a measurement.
{"formula": "Ca2PdZn", "space_group": "P2_1/m", "property": "relaxed structure and formation energy", "method": {"name": "r²SCAN", "program": "dft", "known_error": "On alloys and other crystals with few anions or none in our tests, it missed measured formation enthalpies by 0.05 eV per atom and volumes by 1.5% on average. Its competing phases and elements may have used one too. Put on one zero, their energies agreed within 0.13 meV per atom in nine of ten, but about one magnetic run in fifty ended in another state."}, "notes": ["A learned potential took the relaxation's first steps, and DFT finished it. No distortion of lower symmetry was looked for, except any that an order of spins or orbitals brings, so the crystal may be unstable against one.", "The hull is built from a list of measured and predicted phases of these elements, in the same method. Most of those were relaxed by a learned potential and then loosely by DFT, which in a few left the potential's cell as it was.", "In our tests the cohesive energies of 22 transition metals missed by 0.4 eV per atom on average, and a compound carries its elements' errors in proportion.", "The states at the Fermi level are averaged over about 0.1 eV.", "A label such as Ca1 counts that element's sites, in the structure's order.", "The formation energy is relative to fcc Ca, fcc Pd (ferromagnetic in r²SCAN, unlike the real metal; the moments lower that metal by about 10 meV per Pd atom) and hcp Zn."], "structure": {"cell": {"a": 5.87, "b": 4.324, "c": 8.329, "beta": 109.73}, "sites": [["Ca", "2e", 0.2039, 0.25, 0.4259], ["Ca", "2e", 0.7239, 0.25, 0.9313], ["Pd", "2e", 0.1612, 0.25, 0.7814], ["Zn", "2e", 0.6498, 0.25, 0.2794]], "relaxed_in": "r²SCAN", "before_relaxation": {"source": "a calculated one from the Open Quantum Materials Database", "space_group": "P2_1/m", "cell": {"a": 5.904, "b": 4.349, "c": 8.342, "beta": 110.21}, "sites": [["Ca", "2e", 0.2034, 0.25, 0.4252], ["Ca", "2e", 0.7238, 0.25, 0.9319], ["Pd", "2e", 0.1563, 0.25, 0.7826], ["Zn", "2e", 0.6466, 0.25, 0.2814]]}}, "values": {"formation_energy_eV_per_atom": -0.52, "energy_above_hull_meV_per_atom": 1, "cohesive_energy_eV_per_atom": 2.95, "band_gap_eV": 0.0, "states_at_fermi_level_per_eV_per_atom": 0.57, "unenhanced_sommerfeld_coefficient_mJ_per_K2_per_mol_of_atoms": 1.35, "density_g_per_cm3": 4.2, "volume_Å3_per_atom": 24.88, "magnetic_order": "none", "dimensions_of_bonding": 3, "is_polar": false, "nearest_neighbours_Å": {"Pd–Zn": 2.56, "Ca–Pd": 3.05, "Ca–Zn": 3.06}, "neighbours": {"Ca1": "3 Pd (1 at 3.05 and 2 at 3.12 Å), 4 Zn (1 at 3.06, 2 at 3.16 and 1 at 3.24 Å) and 6 Ca (2 at 3.73, 2 at 3.82 and 2 at 3.92 Å)", "Ca2": "3 Zn (1 at 3.07 and 2 at 3.16 Å), 4 Pd (1 at 3.11, 2 at 3.13 and 1 at 3.21 Å) and 6 Ca (2 at 3.74, 2 at 3.82 and 2 at 3.86 Å)", "Pd": "2 Zn at 2.56 Å (115° apart) and 7 Ca at 3.05 to 3.21 Å", "Zn": "2 Pd at 2.56 Å (115° apart) and 7 Ca at 3.06 to 3.24 Å"}, "lowest_mixture_of_other_formulas": [{"formula": "Ca3Pd2Zn2", "space_group": "Pbcm", "share_of_atoms": 0.583, "formation_energy_eV_per_atom": -0.583, "structure_is_by_analogy": true}, {"formula": "Ca5Pd2", "space_group": "C2/c", "share_of_atoms": 0.292, "formation_energy_eV_per_atom": -0.484, "structure_is_from": "the Materials Project"}, {"formula": "CaZn2", "space_group": "Imma", "share_of_atoms": 0.125, "formation_energy_eV_per_atom": -0.318, "structure_is_from": "the Materials Project"}], "energy_above_that_mixture_meV_per_atom": 1}, "notes_on_the_results": {"notes": ["Learned potentials relaxed some other structures of this formula and put them higher, and DFT didn't calculate them. The nearest is in space group Fm-3m, and is estimated to lie about 100 meV per atom higher.", "The relaxed crystal is itself among the listed phases, one from OQMD.", "No lower state came from starting with parallel or opposed spins."]}, "run_times": {"relaxation_and_ground_state": ["The learned potential PET-MAD, first guess at the structure, which DFT may not use (8 atoms): 12 s on 4 vCPUs (AMD EPYC).", "r²SCAN single point, 9 runs (8 atoms): from 12 s (200 k-points, light settings) to 40 s (160 k-points, spin-polarised, light settings) on 4 vCPUs (AMD EPYC), summing to 3.7 min.", "r²SCAN single point, 3 runs: from 10 s (8 atoms, 480 k-points) to 17 s (16 atoms, 100 k-points, spin-polarised, light settings) on 16 vCPUs (AMD EPYC), summing to 43 s.", "r²SCAN relaxation (8 atoms, 200 k-points, 5 steps): 12 s on 16 vCPUs (AMD EPYC).", "r²SCAN single point with band energies (8 atoms, 240 k-points, bands at 324 k-points): 17 s on 16 vCPUs (AMD EPYC).", "Together these used 35 vCPU-minutes."]}}